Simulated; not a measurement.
{"property": "adsorption energy", "adsorbate": "SF6", "adsorbate_name": "sulfur hexafluoride", "adsorbate_formula": "F6S", "surface": "bare monoclinic HfO₂(001)", "series": ["Adsorption of fluorinating gases on bare monoclinic HfO₂(001), changing the gas", "Adsorption of the compounds MF6 on bare monoclinic HfO₂(001), changing the central atom M", "Adsorption of SF6 on monoclinic HfO₂(001), changing how the surface is ended"], "definition": "The energy of the slab with one adsorbate, less those of the relaxed clean slab and the free adsorbate, so that a negative one means binding. It has no zero-point, thermal or spin–orbit term.", "method": "Plane-wave PAW DFT, with a dipole correction and Gaussian smearing of 0.01 eV, extrapolated to none. r²SCAN+rVV10 relaxed the slabs at a cutoff of 570 eV with the Γ point. rev-vdW-DF2, RPBE-D3, HSE06-D3 and ωB97M-V are self-consistent single points on those structures, at 510 eV (570 for ωB97M-V). D3 is the dftd3 library's, with zero damping for RPBE and Becke–Johnson damping for HSE06. The free adsorbate is in a box, at Γ. The DFT code's cutoffs are the middle of a smooth edge, and its single points have its search for lower electronic states. The slab's runs have no spin, and that with the adsorbate was tested for a magnetic state.", "slab": "The slab was cut from the bulk crystal, with 4 trilayers, of which the lowest is held. Its back is bare and relaxed. Its cell has 64 O and 32 Hf, and one adsorbate on one side, which is 0.95 per nm².", "search": "The learned potential PET-MAD with D3 and another learned potential proposed poses from 240 starts and 48 further moves. DFT took a few steps in 10 trials, and went on to relax 4. The search was for the whole molecule, and didn't look for its reactions, whose products may lie much lower. Starts were put in contact, so a barrier may lie between the gas and a structure here.", "known_errors": "Against 25 measured energies of small molecules on bare MgO, TiO₂ and ZnO, r²SCAN+rVV10 passed our check. It missed them by 0.12 eV on average (20% of their mean), always binding too strongly, and changes between like cases by 0.08 eV (23%). The other methods' errors in the energies were 9% in rev-vdW-DF2, 17% in RPBE-D3, 24% in HSE06-D3 and 19% in ωB97M-V. None of those adsorbates had F or S, so this case counts as unchecked. In 76 adsorptions of molecules on silicon and, less often, its oxide and nitride, mostly weak ones, the mean differences from our values corrected to CCSD(T) were 8% (0.05 eV) for r²SCAN+rVV10, 10% for rev-vdW-DF2, 12% for ωB97M-V, 15% for RPBE-D3 and 17% for HSE06-D3. In 70 random cases, two searches that were at least as thorough as this one differed by over 0.05 eV in five (by up to 1.2 eV, or about 50%), and in a sixth only one of them found a minimum with the molecule whole. So a lower structure is missed in a few per cent or more. In 25 cases, 1.3 to 2 times the area moved the energy by 0.02 eV on average (1%), and 0.19 at most. In 27 cases on nine crystalline faces, a slab half as thick again moved it by 0.01 eV on average (1%) and 0.08 at most, but on rutile TiO₂(110) the thickness moved it by up to 0.3 eV (12%).", "notes": ["The energies here count from a higher, metastable form."], "adsorption_energy_eV": {"r²SCAN+rVV10": -0.45, "rev-vdW-DF2": -0.24, "RPBE-D3": -0.09, "HSE06-D3": -0.34, "ωB97M-V": -0.43}, "agreement": "The 5 functionals agree on the sign. They span 0.36 eV, or 80% of r²SCAN+rVV10's value.", "in_r²SCAN+rVV10": {"geometry": {"about": "A bond here is a distance within 0.4 Å of the sum of two covalent radii, or 0.3 Å with H.", "binding": "1 of its F is bonded to 1 Hf of the surface.", "bonds_to_the_surface": {"adsorbate F (which had bonds to 1 S) to surface Hf (which had bonds to 5 O)": {"ang": [2.46], "bond_index_ICOBI": [0.14]}}, "height_of_its_lowest_F_over_the_outermost_O_ang": 1.1, "its_most_changed_bonds_free_and_adsorbed_ang": {"S–F": [[1.574, 1.644], [1.574, 1.56], [1.574, 1.56], [1.574, 1.56]]}, "largest_move_in_the_slab_but_for_H_ang": {"O": 0.07}, "shortest_distance_to_its_periodic_images_ang": 7.98}, "parts_of_the_energy_eV": {"straining_the_slab": 0.04, "straining_the_adsorbate": 0.08, "joining_the_two_in_those_shapes": -0.57}, "rVV10's_term_within_the_whole_eV": -0.29, "bader_charges_e": {"net_on_the_adsorbate's_atoms": -0.02, "at_its_closest_bonds_before_and_after": {"adsorbate F (which had bonds to 1 S)": [-0.69, -0.72], "surface Hf (which had bonds to 5 O)": [2.65, 2.68]}}, "dipole_of_the_free_adsorbate_debye": 0.0, "shift_of_the_vacuum_level_on_adsorption_eV": -0.6, "other_relaxed_structures": [{"binding": "Its F is near enough to the surface's Hf for a long or partial bond.", "closest_bonds": ["adsorbate F (which had bonds to 1 S) to surface Hf (which had bonds to 5 O), 2.76 Å"], "energy_from_the_same_zero_eV": -0.35}], "structure": {"about": "In Å, from the slab's nearest atom, with z along the outward normal.", "cell_ang": [[10.179, 0.0, 0.0], [0.0, 10.368, 0.0], [0.0, 0.0, 31.0]], "adsorbate": ["S -0.86 -1.31 3.48", "F -1.96 -2.41 3.53", "F -0.97 -1.32 1.84", "F 0.25 -2.41 3.37", "F -1.96 -0.21 3.51", "F -0.74 -1.29 5.03", "F 0.24 -0.20 3.35"], "nearest_atoms_of_the_slab": ["Hf 0.00 0.00 0.00", "Hf -2.38 -2.64 -0.21", "O -1.21 1.33 0.87", "O -1.25 -3.99 0.87", "O 1.59 -1.24 0.58", "O -3.60 -1.29 0.61", "O -0.81 -1.54 -1.10", "O -1.10 0.96 -1.71", "O 1.26 -3.90 -0.79", "O 1.26 1.28 -0.79"]}}, "orbital_levels_from_the_vacuum_eV": {"about": "A thin slab's edges differ from a thick crystal's, and may be those of either face. An empty level within 1.2 eV of the vacuum is left out.", "r²SCAN+rVV10": {"clean_slab_over_the_whole_zone": {"highest_filled": -7.39, "lowest_empty": -3.16}, "free_adsorbate": {"highest_filled": -10.69, "lowest_empty": -2.46}, "with_the_adsorbate_on_the_mesh": {"highest_filled": -6.8, "lowest_empty": -3.21, "shares_of_those_on_the_adsorbate": [0.0, 0.91]}}, "HSE06": {"clean_slab_over_the_whole_zone": {"highest_filled": -8.09, "lowest_empty": -2.76}, "free_adsorbate": {"highest_filled": -12.01, "lowest_empty": -2.0}, "with_the_adsorbate_on_the_mesh": {"highest_filled": -7.51, "lowest_empty": -2.69, "shares_of_those_on_the_adsorbate": [0.0, 0.88]}}}, "runs_below": "They are those on the slab with its adsorbate, and any that ran out of memory. The references' had like inputs, and are left out with their warnings. The first steps were stopped after six on purpose, which the DFT code can call a failure.", "run_times": ["relaxations with a learned potential, and not DFT (103 atoms): 37 s on one shared H100.", "search for poses with the learned potential PET-MAD-S 1.6.0 and D3 (103 atoms): 679 s on 16 vCPUs (Intel Xeon).", "r²SCAN+rVV10 first steps from several poses in the DFT code, 3 runs (103 atoms): 261 to 445 s each on 8 vCPUs (Intel Xeon).", "r²SCAN+rVV10 relaxation, 3 runs (103 atoms): 64 to 631 s each on 8 vCPUs (AMD EPYC, Intel Xeon).", "r²SCAN+rVV10 single point, 2 runs (103 atoms): 294 to 298 s each on 8 vCPUs (AMD EPYC, Intel Xeon).", "rev-vdW-DF2 and RPBE single points (103 atoms): 94 s on 8 vCPUs (Intel Xeon).", "HSE06 single point (103 atoms): 1,021 s on 8 vCPUs (Intel Xeon).", "run in the DFT code that needed more memory: 1,343 s on 8 vCPUs (Intel Xeon).", "ωB97M-V single point (103 atoms): 2,167 s on 16 vCPUs (AMD EPYC)."]}